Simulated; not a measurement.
{"formula": "Y2MgNi2", "space_group": "Immm", "property": "plasma frequency and Fermi velocity", "method": {"name": "r²SCAN", "program": "The DFT code and BoltzTraP2 26.3.1", "known_error": "In our tests on 28 metals, its plasma frequencies missed the measured ones by 13% in the median and were mostly too high, most of all in the magnets Fe and FeSn, at 1.7 and 2.6 times the measured."}, "notes": ["BoltzTraP2 interpolated the bands from 911 irreducible k-points. The sums over the Fermi surface are at 300 K, without spin–orbit coupling. The plasma frequency is Drude's, unscreened. All electrons are taken to have one mean free path λ, which isn't calculated. Correlations that make electrons heavier are left out."], "caution": "The crystal's structure or ground state is in some doubt; see the notes after the results.", "values": {"plasma_frequency_eV": 3.9, "rms_fermi_velocity_1e5_m_per_s": 4.14, "resistivity_times_mean_free_path_1e-16_ohm_m2": 14.2, "lowest_plasma_frequency_eV": 3.05, "highest_plasma_frequency_eV": 5.09, "resistivity_times_mean_free_path_along_best_axis_1e-16_ohm_m2": 8.96, "resistivity_times_mean_free_path_along_worst_axis_1e-16_ohm_m2": 20.2}, "structure": {"cell": {"a": 4.35, "b": 5.635, "c": 8.122}, "sites": [["Y", "4i", 0, 0, 0.2925], ["Mg", "2b", 0, 0.5, 0.5], ["Ni", "4g", 0, 0.2896, 0]], "relaxed_in": "r²SCAN", "starting_structure": "a calculated one from the Alexandria database"}, "ground_state": {"method": "r²SCAN", "program": "dft", "energy_above_hull_meV_per_atom": 27, "magnetic_order": "none"}, "notes_on_the_results": {"notes": ["The plasma frequency is 5.09 eV along a, 3.24 along b and 3.05 along c, with a root mean square of 3.90. On their own k-mesh, these sums have 0.68 states per eV and atom at the Fermi level.", "The resistivity times λ is 8.96 × 10⁻¹⁶ Ω m² along a, 20.2 along c and 20.2 along b, with a harmonic mean of 14.2.", "The remaining notes are on the crystal's structure and ground state.", "Another structure of this formula, one from the Materials Project in space group P4/mbm, lies 22 meV per atom below the crystal."]}, "run_times": {"this_property": ["r²SCAN single point with band energies, 4 runs (5 atoms, 576 k-points): from 12 s (bands at 136 k-points) to 22 s (bands at 320 k-points) on 4 vCPUs (Intel Xeon), summing to 68 s.", "r²SCAN single point with band energies (5 atoms, 576 k-points, bands at 911 k-points): 24 s on 16 vCPUs (Intel Xeon).", "BoltzTraP2, band interpolation and Boltzmann transport, 3 runs (5 atoms, 4 bands): from 4 s (136 irreducible k-points) to 7 s (911 irreducible k-points) on 4 vCPUs (AMD EPYC), summing to 15 s.", "Together these used 12 vCPU-minutes."]}}